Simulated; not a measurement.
{"film": "amorphous In–Ga–Zn oxide (In:Ga:Zn = 1:2:1)", "defect": "one added H", "method": "Plane-wave PAW DFT in VASP 6.6.1, with the potentials In_d, Ga_d_GW, Zn, O and H, at 450 eV, in a periodic amorphous cell of about 72 metal atoms, made self-consistent at the one k-point (¼, ¼, ¼). Each run begins with a rough one in PBEsol, which in a charged cell gives a BRMIX warning, as it starts from neutral atoms. Every run is a single point at a structure that r²SCAN relaxed in our DFT code, in a cell that a learned potential had quenched. A defect's structure is a minimum from a search about one site. It needn't be the lowest there, nor its charge the stable one. The cell has one defect for about 100 O, and a uniform background cancels any charge. Its O are matched to the perfect film's by the least movement, which also names any vacant site, and a distance from the defect is from the nearest of that site and its H. r²SCAN and LAK are meta-GGAs, and HSE06 is a screened hybrid. A quadrupole coupling, as NMR sees it, is C_Q = eQV_zz/h, where V_zz is the largest principal value in size of the electric field gradient at the nucleus, with the atoms at rest and no spin. η is that tensor's asymmetry, from 0 to 1, and near 1 the sign of C_Q means little. Q is 2.85783 for ²H, −25.58 for ¹⁷O, 772 for ¹¹⁵In, 107 for ⁷¹Ga and 122 for ⁶⁷Zn, in mb (Pyykkö, Mol. Phys. 116, 1328, 2018), the last good to 8%. The cores are frozen, so their polarisation is left out. The atoms described are any H, any hydroxyl's O, the nearest metal to any H on metal and, where electrons are trapped, the nearby metal or pair of metals whose spheres gain most s electrons in r²SCAN. Beside an H, those must also match the metals that hold the electrons in our DFT code. If that leaves no O or no metal, the most changed one is added, which is that within 4 Å whose 1s level the defect moves most, up or down. In, Ga and Zn count as bonded to O within 2.65, 2.35 and 2.5 Å, and to H within 2.45, 2.2 and 2.25, and H to O within 1.3.", "film's_making": "The film is modelled by 8 cubic, periodic and stoichiometric cells of 171 atoms, with no surface and no hydrogen of their own. A learned potential cooled each from a melt, at 10 K/ps from 1,900 to 700 K, at no pressure. r²SCAN relaxed the cells to zero pressure, though a cube keeps a shear stress of about 1 GPa, and aged them: it put a vacancy (neutral, and +2) or a proton at each O, or a hydride beside each metal atom, relaxed, undid that and relaxed again, and kept any form that was over 0.04 eV lower with no O–O or metal–metal bond. A wider search can still find lower ones. A sputtered or ALD film isn't made so, and its structure may differ.", "known_errors": "Against PySCF's r²SCAN with all electrons in 11 small molecules, the gradients at In, Ga and Zn were on average 10 to 12% too small with the usual potentials, and 2 to 4% with semicore ones, which free the next s and p shells. With either they were about 4% too small at O, and 3% too large at H. In four cells of amorphous InGaZnO₄, semicore potentials raised In's by 10%, Ga's by 9% and Zn's by 4%. No value here is corrected for that. In five defects' cells with the usual potentials, a cutoff of 600 eV or four k-points moved an element's in r²SCAN by under 1% on average. No larger cell was tried, and no second code has repeated a film.", "lab_check": "Against seven measured couplings of Zn, Ga and O in crystalline oxides and hydroxides, r²SCAN's median miss was 20%, which misses our bar of 15%, LAK's 20% and HSE06's 18%. r²SCAN's were 20 to 26% too small at three Ga, 43% at the one Zn, and up to 17% too large at three O. With semicore potentials, which we tried afterwards, its median miss was 18%. We found none at In or H, or in a film.", "series": "Quadrupole couplings: added H atoms in amorphous In–Ga–Zn oxide (In:Ga:Zn = 1:2:1)", "cell": {"name": "cell 6, site 119", "atoms_with_no_defect": "In18 Ga36 Zn18 O99", "side_Å": 13.02, "film's_density_g/cm³": 5.66}, "charge": "+1", "hydrogen_is": "a hydroxyl", "atoms_within_4_Å_of_the_defect_or_described_below,_by_their_numbers_in_this_cell,_xyz_in_Å": "H 171: 0.00 0.00 0.00; O 83: -0.02 -0.38 -0.93; O 119: 0.25 0.58 1.48; Ga 39: 0.09 -2.25 -0.95; Ga 25: 2.03 0.19 1.37; In 14: -1.58 0.64 -1.90; O 130: 2.30 -1.17 0.14; Ga 53: -0.75 -0.69 2.49; O 75: -1.85 2.03 -0.39; O 95: -2.34 -0.78 1.63; In 9: -0.43 2.87 0.93; In 17: 2.81 -0.57 -1.79; O 155: -1.64 -2.75 -1.31; Zn 64: -3.09 1.01 1.33; O 170: 0.33 -2.16 2.76; O 134: 1.56 -2.41 -2.11; O 106: 2.75 1.60 -1.65; O 146: -3.33 -0.20 -1.35; O 87: 2.96 1.77 1.23; O 141: -1.88 2.25 2.29; O 165: 0.53 -3.80 -0.04; O 99: 1.08 3.74 -0.16; O 158: -0.82 1.66 -3.45; Ga 49: 2.69 2.85 -0.22", "nuclei": [{"nucleus": "²H of atom 171", "is": "a hydroxyl's H", "neighbours_(and_how_many_O_each_metal_has)": "nearest O at 1.005 and 1.61 Å; its O has Ga at 1.88 Å (4 O), In at 2.11 Å (4 O)", "C_Q_MHz": {"r²SCAN": 0.177, "LAK": 0.174, "HSE06": 0.177}, "η": {"r²SCAN": 0.09, "LAK": 0.09, "HSE06": 0.09}}, {"nucleus": "¹⁷O of atom 83", "is": "a hydroxyl's O", "neighbours_(and_how_many_O_each_metal_has)": "Ga at 1.88 Å (4 O), In at 2.11 Å (4 O); H at 1.005 Å", "from_the_defect_Å": 1.0, "in_the_perfect_film": "Ga at 1.84 Å (4 O), In at 2.02 Å (4 O), In at 2.32 Å (6 O)", "moved_from_there_Å": 0.44, "in_the_perfect_film_in_r²SCAN": {"C_Q_MHz": 5.17, "η": 0.3}, "C_Q_MHz": {"r²SCAN": 5.26, "LAK": 5.16, "HSE06": 5.42}, "η": {"r²SCAN": 0.54, "LAK": 0.65, "HSE06": 0.51}}, {"nucleus": "¹¹⁵In of atom 17", "is": "the most changed metal within 4 Å", "neighbours": "O at 2.09, 2.17, 2.18, 2.19 and 2.25 Å; nearest metal Ga at 3.06 Å", "from_the_defect_Å": 3.38, "in_the_perfect_film": "O at 2.11, 2.16, 2.18, 2.25, 2.27 and 2.32 Å; nearest metal Ga at 3.04 Å", "moved_from_there_Å": 0.24, "in_the_perfect_film_in_r²SCAN": {"C_Q_MHz": -212, "η": 0.86}, "C_Q_MHz": {"r²SCAN": -236, "LAK": -232, "HSE06": -249}, "η": {"r²SCAN": 0.98, "LAK": 0.98, "HSE06": 0.98}}], "other_atoms_within_4_Å": {"columns": "the atom (and its neighbours), its distance from the defect in Å, C_Q in MHz in the perfect film in r²SCAN, the same here in r²SCAN, LAK and HSE06, and η here in r²SCAN", "rows": ["O 119 (InGa2) 1.61 5.19 3.61 3.37 3.79 0.41", "Ga 39 (4 O) 2.45 33.0 30.7 30.7 31.7 0.04", "Ga 25 (4 O) 2.46 -16.8 15.4 15.5 16.1 0.58", "In 14 (4 O) 2.56 -180 -284 -282 -301 0.35", "O 130 (In2Ga) 2.58 3.65 3.97 3.80 4.08 0.11", "Ga 53 (4 O) 2.70 -15.0 -17.1 -17.2 -18.2 0.42", "O 75 (In2Zn2) 2.77 1.65 -2.16 -1.93 -2.40 0.41", "O 95 (GaZn2) 2.96 4.50 4.52 4.30 4.63 0.81", "In 9 (6 O) 3.04 382 412 409 431 0.69", "O 155 (Ga2Zn) 3.46 4.55 4.68 4.31 4.92 0.21", "Zn 64 (5 O) 3.51 9.7 11.5 11.8 11.9 0.31", "O 170 (InGaZn) 3.52 5.37 5.45 5.01 5.69 0.64", "O 134 (InGa2Zn) 3.56 1.64 1.69 1.65 1.72 0.48", "O 106 (InGa2) 3.58 5.63 5.63 5.11 5.91 0.32", "O 146 (InGaZn) 3.60 5.60 5.41 5.09 5.61 0.28", "O 87 (Ga2Zn) 3.66 5.29 5.20 4.83 5.41 0.66", "O 141 (In2Zn2) 3.72 -2.17 -1.93 -1.86 2.01 0.93", "O 165 (InGaZn) 3.84 2.03 2.98 2.79 3.15 0.54", "O 99 (InGaZn) 3.90 4.84 4.87 4.42 5.07 0.20", "O 158 (InGa2) 3.92 5.85 6.09 5.61 6.34 0.36", "Ga 49 (4 O) 3.93 14.1 14.6 14.5 15.1 0.81"]}, "run_times": ["r²SCAN ground state, with core levels and field gradients, in VASP, 2 runs (171 to 172 atoms): 939 to 1,251 s each on 16 vCPUs (AMD EPYC).", "LAK ground state, with core levels and field gradients, in VASP (172 atoms): 778 s on 16 vCPUs (Intel Xeon).", "HSE06 ground state, with core levels and field gradients, in VASP (172 atoms): 3,666 s on 16 vCPUs (AMD EPYC)."]}